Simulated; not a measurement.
{"formula": "Rb2OsBr4F2", "space_group": "C2/m", "property": "altermagnetism and spin splitting", "method": {"name": "r²SCAN+rVV10", "program": "dft", "known_error": "Its classing of a given order agreed with a second analysis for all 137 antiferromagnets in our tests, so it is as sure as the calculated order and structure."}, "notes": ["In the calculated order, spins are opposed in all of the Os–Os pairs at 6.96 Å and in none at 7.31 Å. The real crystal's pattern can be another.", "The values leave out spin–orbit coupling.", "The remaining notes are on the crystal's structure and ground state.", "Without a U, the gap in r²SCAN+rVV10 of a compound with moments on an open d shell can be several times too narrow.", "The magnetic orders were compared without spin–orbit coupling, which is strong on Os, and can change which is lowest.", "r²SCAN+rVV10 can choose the wrong magnetic order, or give one to a crystal that really has none."], "caution": "The crystal's structure or ground state is in some doubt; see the notes after the results.", "structure": {"cell": {"a": 11.827, "b": 7.356, "c": 7.308, "beta": 128.17}, "sites": [["Rb", "4i", 0.2507, 0, 0.6973], ["Os", "2a", 0, 0, 0], ["Br", "8j", 0.0339, 0.2404, 0.7947], ["F", "4i", 0.2015, 0, 0.2546]], "relaxed_in": "r²SCAN+rVV10", "starting_structure": "a calculated one from the Alexandria database"}, "values": {"is_altermagnet": false, "largest_spin_moment_within_a_sphere_μB": 0.96}, "ground_state": {"method": "r²SCAN+rVV10", "program": "dft", "energy_above_hull_meV_per_atom": 8, "magnetic_order": "antiferromagnetic"}, "notes_on_the_results": {"notes": ["It isn't an altermagnet, since a translation takes one spin's atoms to the other's, which makes the two spins' bands the same at every k-point. None of the orders that were searched is one.", "The remaining notes are on the crystal's structure and ground state.", "By the formula's charges, its Os has four 5d electrons, and in an octahedron spin–orbit coupling usually leaves such an ion with no moment (J = 0). So the real crystal may well have no moments on Os, and no order of them. In our tests K₂OsBr₆ and Ba₂YIrO₆ kept their moments even with the coupling, though both are really non-magnetic (Warzanowski et al., doi:10.1103/PhysRevB.108.125120, 2023; and Hammerath et al., arXiv:1707.06027, 2017)."]}}